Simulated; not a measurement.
{"formula": "Pd8Bi", "space_group": "I4/mmm", "property": "orbital make-up of the electronic states", "method": {"name": "r²SCAN, with Löwdin's projections of the states", "program": "our DFT code", "known_error": "In our tests on 61 crystals, our DFT code and VASP agreed within 0.05 eV on a centre and 1 point on a share nine times in ten, but another choice of orbitals often changes a share by 10 to 60% of itself, and typically moves a centre by 0.1 eV, or by 0.3 for an early metal's d and 0.7 for a metal's p."}, "notes": ["Our DFT code projects the states on free atoms' orbitals, made orthogonal by Löwdin's method, and our own script averages over energy, so counts and shares are approximate.", "A shell's centre is the mean energy of the middle 80% of its filled states, over all its element's atoms, and its marks are the means around their 10% and 90% points. Its count includes its share of the bonds, so a formally empty shell has one too.", "Energies are from the Fermi level, and states are counted down to −12 eV, or −17 for Bi 6s and Bi 6p. A shell may have gaps between its marks, so its centre is a mean and needn't be a level. Weight in a distant band can pull a mark far out, and the centre too.", "Densities of states are of both spins, and are converged to about 5%, except beside narrow peaks and in dips. Those at the Fermi level are averaged over about 0.1 eV, so beside a steep edge they take in its tail.", "The rest of the states lies in shells that aren't named, such as most elements' outer s, or in no orbital, as between the atoms. Most metals' empty p shells aren't projected on, so their neighbours' counts and shares take in part of that weight.", "These states are calculated without spin–orbit coupling, which would split Bi 6p."], "values": {"filled_shells": {"Pd 4d": {"electrons_per_atom": 9.3, "centre_eV": -2.43, "lower_mark_eV": -4.4, "upper_mark_eV": -0.5}, "Bi 6s": {"electrons_per_atom": 1.7, "centre_eV": -11.43, "lower_mark_eV": -12.3, "upper_mark_eV": -3.2}, "Bi 6p": {"electrons_per_atom": 2.9, "centre_eV": -4.55, "lower_mark_eV": -5.9, "upper_mark_eV": -1.6}}, "states_at_the_fermi_level_per_eV_per_atom": 1.02, "mean_states_per_eV_per_atom_in_ranges_from_the_fermi_level": {"−1.5 to 0 eV": 1.74, "−0.3 to 0 eV": 1.4, "0 to 0.3 eV": 0.6, "0 to 1.5 eV": 0.39}, "shares_at_the_fermi_level_percent": {"Pd 4d": 91, "Bi 6p": 2, "Bi 6s": 1, "the rest": 6}, "states_at_the_fermi_level_per_eV_per_atom_of_its_element": {"Pd 4d": 1.04, "Bi 6s": 0.11, "Bi 6p": 0.2}}, "structure": {"cell": {"a": 8.394, "c": 4.048}, "sites": [["Pd", "8h", 0.33, 0.33, 0], ["Pd", "8i", 0.3369, 0, 0], ["Bi", "2a", 0, 0, 0]], "relaxed_in": "r²SCAN", "starting_structure": "a calculated one from the Alexandria database"}, "ground_state": {"method": "r²SCAN", "program": "our DFT code", "energy_above_hull_meV_per_atom": 4, "magnetic_order": "none"}, "notes_on_the_results": {"notes": ["Within 1.5 eV of the Fermi level the density of states, per eV and atom and averaged over about 0.1 eV, is highest (2.19) at −0.75 eV. Within 1.5 eV of the Fermi level it is lowest (0.22) at +1.05 eV."]}, "run_times": {"this_property": ["Our DFT code, r²SCAN single point with density of states (9 atoms, 10×10×10 k-mesh, 18×18×18 k-mesh for the density of states): 37 s on 16 vCPUs (AMD EPYC)."]}}